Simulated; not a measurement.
{"material": "amorphous SiO₂/largely crystalline HfO₂ with an oxide layer of Th, at 10.9×10¹⁴ cations/cm²", "family": "thinner and thicker dipole layers between amorphous silica and largely crystalline hafnia", "design": {"dopant": "Th", "codopant": null, "share": 50, "cations": 12}, "added_cations_1e14_per_cm2": {"Th": 10.88}, "method": "Learned potentials made this structure. NEP89 quenched the two films, and PET-MAD relaxed them, and then, with every mass set to 25 u, melted the middle of the stack at 5000 K, held it at 3200 K for 4.5 ps, cooled it to 1400 K in 9 ps and then to 100 K, and relaxed it. r²SCAN at 500 eV (PAW, Γ point, dipole correction) then relaxed it for up to 12 steps, towards 0.12 eV/Å. Atoms tagged 0 stayed where the potentials put them, and those tagged 2 moved as one body. The undoped stacks' and crystalline oxides' values were calculated beforehand in the DFT code, with the same PAW files. A threshold shift is the vacuum step of a blank, which is the same stack with a layer of HfO₂, less this stack's. The blank's layer has as many cations as this one. What HSE06 adds to the blank is taken from a blank with eight. No cell was tested for whether bonds still join the silica to the hafnia.", "check_against_measurements": "At this dose the method failed its check. With La, Al and Y, mean shifts from the blank were 0.37 V off, where predicting no shift gives 0.29, though the three came out in the measured order. From the stack with no layer, which wasn't the check's zero, they were 0.20 V off. The measured values were interpolated or scaled from other doses, and the other elements and quantities are unchecked at this one. No measured shift was compared for Th.", "limits": "There is no silicon channel, gate metal or fixed charge, and the layer was put at the interface by hand. The potentials have no explicit long-range electrostatics. PET-MAD's energies favour large dipoles more than r²SCAN's do, so it probably exaggerates differences between layers. The slab's free faces can set its gap. The melt's height is fixed by an assumed volume for each oxide, which the added thickness mostly repeats.", "note": "This is one small glass. Its step scatters from glass to glass by 0.6 to 1.2 V, depending on the layer, so only the mean of many is a prediction. A state's shares are as the DFT code divides it among the atoms, and another division would give other shares.", "zero_of_the_shifts": "The blank only adds HfO₂ to HfO₂, which should shift nothing, yet its vacuum step lies 0.41 ± 0.05 V from that of the stack with no layer, for an unknown cause. So the zero of these shifts is unsure by about that much, and those from the blank were mostly more negative than the measured ones.", "threshold_shift_of_all_cells_V": {"mean": -0.515, "standard_error": 0.069, "cells": 127, "mean_from_the_stack_with_no_layer": -0.105}, "r2SCAN": {"vacuum_step_hafnia_less_silica_eV": -1.141, "slab_gap_eV": 3.881, "highest_filled_state_shares": {"O": 0.94, "Si": 0.0, "Hf": 0.06, "Th": 0.0}, "lowest_empty_state_shares": {"O": 0.42, "Si": 0.0, "Hf": 0.54, "Th": 0.03}, "threshold_shift_V": -0.573, "largest_force_left_eV_per_angstrom": 0.108, "dopants": {"Th": {"effective_coordination_number": 6.12, "oxygen_bond_angstrom": 2.363, "share_of_its_oxygens_on_Si": 0.39, "share_of_its_oxygens_on_Hf": 0.44}}, "Si_O_Si_bridges": 40, "oxygens_on_one_Si": 16, "O_O_bonds": 0}, "structure_from_the_learned_potentials": {"cell_angstrom": [10.5, 10.5, 31.0], "elements": "O Si Si O O Si Si O O Si O O O O O O Si Si O O O O O Si O O O O O Si O O Si Si Si O O O O O Si O Si O O Si O Si O O O O O O Si Si Si O Si O Si O O O O O Si Si Si O O O O O O O Hf O O Hf Hf O Hf O Hf O O Hf O O O Hf O O Hf O Hf O O Hf O O O O Hf O O O Hf Hf O O O Hf O Hf O Hf O O O Hf O Hf O Hf O O O Hf O O Hf O O Hf O Hf O O O Hf O O O Th Th O O O O O Th O O O O O O O Th Th Th O O O O O O Th Th Th O Th O Th Th O O O", "tags": "011101101001001000001100111100000101100011010011010001100011010011011000122121121211212112122221111211222212211222212111211221121211122122112122111111111111111111111111111111111111", "positions_angstrom": [[3.617, 1.126, 7.184], [1.094, 4.251, 11.794], [8.01, 7.043, 16.47], [7.817, 0.685, 10.052], [2.63, 7.328, 5.357], [2.667, 1.629, 11.214], [2.567, 9.95, 17.076], [6.095, 4.151, 5.594], [5.765, 6.528, 10.672], [1.507, 3.139, 5.98], [9.418, 0.23, 5.811], [2.045, 8.342, 9.84], [2.141, 4.634, 5.741], [0.182, 6.115, 5.803], [6.06, 2.964, 10.004], [10.441, 2.784, 5.648], [6.279, 2.517, 5.784], [1.749, 6.162, 6.133], [7.219, 9.412, 6.662], [8.988, 1.961, 7.734], [2.442, 0.023, 11.545], [2.37, 5.112, 12.295], [2.459, 2.173, 5.083], [8.832, 9.543, 6.764], [9.965, 7.375, 13.413], [4.402, 8.764, 10.698], [6.557, 4.87, 12.506], [2.614, 8.135, 12.508], [9.32, 8.074, 6.367], [2.61, 7.685, 8.453], [4.846, 8.746, 6.124], [6.202, 2.205, 7.383], [6.778, 5.261, 6.584], [7.059, 6.012, 11.5], [9.443, 6.507, 6.739], [6.926, 6.633, 17.613], [3.058, 0.98, 16.746], [1.699, 2.822, 7.575], [9.465, 6.393, 8.37], [7.808, 2.2, 5.332], [9.275, 7.94, 12.096], [3.896, 2.12, 12.154], [3.26, 8.761, 5.9], [9.901, 7.45, 10.701], [5.09, 1.649, 5.068], [9.194, 1.832, 6.109], [2.956, 1.577, 9.635], [2.822, 8.972, 11.155], [9.324, 9.931, 8.262], [8.235, 5.463, 10.522], [3.969, 6.852, 8.766], [2.619, 8.9, 7.378], [6.53, 4.688, 8.084], [1.705, 1.371, 14.259], [8.932, 0.574, 11.293], [3.077, 2.262, 8.211], [6.088, 8.315, 7.03], [6.265, 6.781, 6.54], [9.666, 6.014, 9.956], [10.137, 0.955, 10.216], [3.602, 1.123, 5.553], [5.725, 0.434, 12.953], [8.343, 5.433, 6.24], [1.749, 6.509, 7.741], [9.595, 7.02, 16.845], [7.673, 7.418, 12.19], [5.746, 3.326, 8.461], [9.067, 0.864, 8.946], [5.05, 7.615, 9.738], [5.972, 8.356, 8.663], [3.092, 10.142, 5.05], [4.138, 3.494, 8.311], [9.74, 1.306, 16.81], [0.233, 7.964, 23.926], [0.282, 9.716, 25.881], [1.32, 8.43, 20.062], [1.648, 9.714, 24.406], [9.355, 9.514, 21.556], [8.979, 1.111, 20.198], [6.897, 2.707, 24.425], [10.43, 7.775, 21.71], [5.485, 0.962, 23.936], [0.106, 8.096, 18.296], [6.442, 9.844, 18.23], [9.488, 4.458, 25.517], [8.696, 3.476, 15.068], [8.34, 9.712, 25.946], [10.285, 4.4, 21.94], [8.96, 9.451, 18.426], [8.008, 4.457, 24.138], [9.297, 4.055, 20.172], [6.897, 6.208, 24.424], [3.083, 9.712, 25.941], [8.342, 6.211, 25.946], [1.648, 2.713, 24.404], [1.108, 1.013, 20.23], [5.59, 7.906, 21.802], [3.704, 1.172, 20.153], [3.982, 6.664, 18.451], [6.9, 9.709, 24.42], [3.803, 8.569, 21.004], [0.668, 3.96, 16.324], [5.527, 2.707, 25.897], [5.481, 4.457, 23.938], [1.646, 6.214, 24.406], [2.763, 7.964, 24.122], [6.505, 4.168, 20.158], [8.011, 7.959, 24.133], [9.487, 7.96, 25.516], [2.427, 2.666, 20.518], [5.418, 2.794, 14.462], [5.482, 7.953, 23.938], [8.341, 2.707, 25.95], [9.489, 0.961, 25.515], [5.527, 6.206, 25.897], [2.552, 10.029, 20.477], [0.231, 4.463, 23.925], [8.048, 0.055, 16.894], [4.704, 3.417, 17.429], [6.583, 2.868, 22.37], [0.284, 2.713, 25.882], [2.799, 6.868, 20.117], [1.45, 9.846, 22.244], [4.23, 4.461, 25.519], [5.526, 9.71, 25.887], [5.389, 4.51, 21.871], [1.448, 6.459, 18.441], [2.765, 0.962, 24.12], [3.741, 3.632, 21.482], [4.23, 7.96, 25.519], [4.357, 6.176, 21.186], [6.751, 7.945, 20.136], [10.316, 0.844, 21.799], [2.761, 4.466, 24.122], [0.283, 6.211, 25.883], [7.628, 9.886, 20.17], [0.236, 0.967, 23.924], [4.231, 0.96, 25.517], [9.239, 2.633, 22.254], [6.503, 1.126, 20.078], [8.014, 0.96, 24.13], [7.712, 2.597, 20.812], [3.084, 2.713, 25.933], [3.084, 6.214, 25.938], [1.406, 6.158, 21.69], [10.076, 1.845, 14.487], [6.629, 3.981, 16.142], [4.553, 5.841, 15.846], [1.048, 9.605, 17.393], [8.566, 1.621, 12.449], [3.461, 9.622, 18.449], [9.591, 7.291, 19.864], [3.909, 1.031, 14.468], [8.325, 4.4, 17.758], [5.588, 10.37, 15.726], [7.085, 1.844, 17.187], [0.076, 4.076, 13.082], [6.686, 9.574, 22.103], [7.855, 6.004, 15.252], [5.226, 7.944, 14.361], [6.203, 2.611, 12.154], [3.472, 6.517, 13.724], [5.086, 8.119, 16.881], [9.053, 9.592, 12.032], [0.307, 4.97, 10.492], [1.257, 2.823, 22.158], [3.172, 8.974, 15.927], [7.51, 8.533, 16.056], [1.77, 3.68, 18.967], [5.087, 1.22, 18.209], [6.845, 9.351, 13.877], [7.821, 5.957, 19.734], [8.453, 0.155, 14.887], [2.849, 5.033, 17.15], [1.894, 6.095, 15.207], [10.076, 3.09, 18.049], [10.162, 5.488, 14.804], [9.31, 6.132, 22.073], [1.461, 2.7, 11.413], [6.65, 6.192, 22.268]]}, "structure_after_r2SCAN": {"cell_angstrom": [10.5, 10.5, 31.0], "elements": "O Si Si O O Si Si O O Si O O O O O O Si Si O O O O O Si O O O O O Si O O Si Si Si O O O O O Si O Si O O Si O Si O O O O O O Si Si Si O Si O Si O O O O O Si Si Si O O O O O O O Hf O O Hf Hf O Hf O Hf O O Hf O O O Hf O O Hf O Hf O O Hf O O O O Hf O O O Hf Hf O O O Hf O Hf O Hf O O O Hf O Hf O Hf O O O Hf O O Hf O O Hf O Hf O O O Hf O O O Th Th O O O O O Th O O O O O O O Th Th Th O O O O O O Th Th Th O Th O Th Th O O O", "tags": "011101101001001000001100111100000101100011010011010001100011010011011000122121121211212112122221111211222212211222212111211221121211122122112122111111111111111111111111111111111111", "positions_angstrom": [[3.617, 1.126, 7.184], [1.008, 4.254, 11.712], [7.749, 7.172, 16.239], [7.746, 0.651, 9.964], [2.63, 7.328, 5.357], [2.572, 1.663, 11.165], [2.298, 10.154, 16.847], [6.095, 4.151, 5.594], [5.706, 6.538, 10.663], [1.507, 3.139, 5.98], [9.418, 0.23, 5.811], [2.012, 8.368, 9.807], [2.141, 4.634, 5.741], [0.182, 6.115, 5.803], [6.05, 2.976, 10.0], [10.441, 2.784, 5.648], [6.279, 2.517, 5.784], [1.749, 6.162, 6.133], [7.219, 9.412, 6.662], [8.988, 1.961, 7.734], [2.408, 0.054, 11.529], [2.305, 5.081, 12.194], [2.459, 2.173, 5.083], [8.832, 9.543, 6.764], [9.866, 7.473, 13.378], [4.359, 8.778, 10.689], [6.461, 4.94, 12.518], [2.504, 8.173, 12.452], [9.32, 8.074, 6.367], [2.61, 7.685, 8.453], [4.846, 8.746, 6.124], [6.202, 2.205, 7.383], [6.778, 5.261, 6.584], [7.003, 6.028, 11.481], [9.443, 6.507, 6.739], [6.621, 6.771, 17.346], [2.804, 1.188, 16.569], [1.699, 2.822, 7.575], [9.465, 6.393, 8.37], [7.808, 2.2, 5.332], [9.205, 7.992, 12.038], [3.764, 2.214, 12.103], [3.26, 8.761, 5.9], [9.858, 7.47, 10.674], [5.09, 1.649, 5.068], [9.194, 1.832, 6.109], [2.926, 1.546, 9.608], [2.768, 9.005, 11.119], [9.324, 9.931, 8.262], [8.194, 5.479, 10.529], [3.969, 6.852, 8.766], [2.619, 8.9, 7.378], [6.53, 4.688, 8.084], [1.505, 1.414, 14.065], [8.825, 0.599, 11.223], [3.077, 2.262, 8.211], [6.088, 8.315, 7.03], [6.265, 6.781, 6.54], [9.622, 6.027, 9.943], [10.07, 0.98, 10.207], [3.602, 1.123, 5.553], [5.551, 0.455, 12.794], [8.343, 5.433, 6.24], [1.749, 6.509, 7.741], [9.315, 7.146, 16.661], [7.606, 7.461, 12.111], [5.746, 3.326, 8.461], [9.034, 0.859, 8.922], [5.026, 7.638, 9.729], [5.972, 8.356, 8.663], [3.092, 10.142, 5.05], [4.138, 3.494, 8.311], [9.46, 1.41, 16.581], [-0.135, 8.185, 23.634], [-0.086, 9.936, 25.588], [1.001, 8.643, 19.79], [1.28, 9.935, 24.114], [9.032, 9.764, 21.262], [8.688, 1.386, 19.864], [6.529, 2.928, 24.132], [10.111, 8.025, 21.43], [5.117, 1.183, 23.644], [-0.186, 8.298, 18.038], [6.128, 10.032, 18.044], [9.12, 4.679, 25.224], [8.382, 3.575, 14.783], [7.972, 9.932, 25.654], [9.999, 4.678, 21.642], [8.673, 9.641, 18.17], [7.64, 4.678, 23.845], [8.984, 4.292, 19.914], [6.529, 6.429, 24.132], [2.715, 9.933, 25.648], [7.974, 6.432, 25.654], [1.28, 2.934, 24.111], [0.786, 1.217, 19.934], [5.267, 8.111, 21.512], [3.391, 1.364, 19.918], [3.701, 6.832, 18.192], [6.532, 9.93, 24.128], [3.474, 8.784, 20.762], [0.375, 3.955, 16.117], [5.159, 2.928, 25.604], [5.113, 4.678, 23.646], [1.278, 6.435, 24.114], [2.395, 8.185, 23.83], [6.202, 4.376, 19.891], [7.643, 8.18, 23.84], [9.119, 8.181, 25.224], [2.104, 2.855, 20.249], [5.226, 2.833, 14.345], [5.114, 8.174, 23.645], [7.973, 2.928, 25.657], [9.121, 1.182, 25.223], [5.159, 6.426, 25.604], [2.234, 10.23, 20.22], [-0.137, 4.683, 23.632], [7.713, 0.235, 16.65], [4.41, 3.573, 17.262], [6.212, 3.08, 22.097], [-0.084, 2.934, 25.589], [2.491, 7.085, 19.846], [1.097, 10.056, 21.961], [3.862, 4.682, 25.226], [5.158, 9.93, 25.595], [5.059, 4.74, 21.58], [1.165, 6.647, 18.213], [2.397, 1.182, 23.828], [3.389, 3.948, 21.094], [3.862, 8.181, 25.226], [4.048, 6.414, 20.915], [6.432, 8.14, 19.855], [9.988, 1.096, 21.498], [2.393, 4.687, 23.83], [-0.085, 6.432, 25.59], [7.316, 10.076, 19.912], [-0.132, 1.188, 23.632], [3.863, 1.181, 25.224], [8.911, 2.867, 21.978], [6.204, 1.312, 19.899], [7.646, 1.181, 23.837], [7.382, 2.818, 20.575], [2.716, 2.933, 25.64], [2.716, 6.435, 25.645], [1.074, 6.38, 21.441], [9.877, 1.938, 14.334], [6.364, 4.145, 15.89], [4.329, 5.822, 15.611], [0.775, 9.769, 17.086], [8.429, 1.676, 12.33], [3.15, 9.769, 18.221], [9.276, 7.518, 19.61], [3.662, 0.971, 14.28], [8.102, 4.616, 17.485], [5.473, 10.512, 15.585], [6.854, 2.068, 17.073], [-0.052, 4.131, 12.964], [6.372, 9.77, 21.838], [7.61, 6.174, 14.998], [5.01, 8.074, 14.269], [6.096, 2.642, 12.173], [3.374, 6.508, 13.604], [4.846, 8.323, 16.733], [8.956, 9.633, 11.969], [0.267, 4.981, 10.412], [0.937, 3.024, 21.881], [2.976, 9.275, 15.656], [7.272, 8.674, 15.884], [1.4, 3.86, 18.729], [4.818, 1.464, 18.03], [6.691, 9.38, 13.697], [7.535, 6.15, 19.444], [8.202, 0.258, 14.672], [2.572, 5.117, 16.967], [1.684, 6.114, 15.05], [9.716, 3.152, 17.883], [9.929, 5.545, 14.684], [8.989, 6.364, 21.804], [1.342, 2.705, 11.306], [6.321, 6.396, 21.987]]}, "run_times": ["melt and quench of 2 cells with the learned potential PET-MAD, 64 runs (180 atoms): 2,198 to 5,347 s each on 4 vCPUs (AMD EPYC, Intel Xeon).", "r²SCAN relaxation, 127 runs (180 atoms): 214 to 1,680 s each on 16 vCPUs (AMD EPYC, Intel Xeon).", "HSE06 single point, 4 runs (180 atoms): 546 to 1,137 s each on 16 vCPUs (AMD EPYC, Intel Xeon)."]}